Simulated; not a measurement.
{"property": "migration barrier of a dopant or an impurity", "host": "Si2N2O", "host_structure": "orthorhombic", "guest": "Fe", "defect": "interstitial Fe", "charge": 0, "unpaired_electrons": 2, "choice_of_charge": "A rough first look in r²SCAN tried the charges +3, +2, +1 and 0. This one was taken as the lowest of those over part of the gap. It needn't be the stable one at a given Fermi level.", "definition": "The highest point of the lowest path that was found on which the guest can travel without end in at least one direction, counted from the defect's lowest form (a form is a relaxed local minimum), at a fixed charge and spin. As for diffusion in equilibrium, the path needn't pass through that form, though a guest that starts there has to get out of it first. The guest may take a host atom's site while that atom stays beside it (within 3.3 Å for the lowest form, unless the path has a lower one, and about 4.7 Å on the way, or 0.3 Å more in the larger cell). It leaves out the energy to form the defect, and any trapping at others.", "method": "Plane-wave PAW DFT in our DFT code, on the host's r²SCAN lattice, with the supercell fixed and all atoms free. Forms were relaxed from many starts and joined by climbing-image elastic bands, in r²SCAN at 420 eV, in 80 sites with one mean-value k-point. The search then went on from its low forms and hops in 240 sites with the Γ point. In all it took 149 relaxations and 113 bands in r²SCAN. r²SCAN's barrier is from single points on the deciding structures, at 520 eV with one mean-value k-point. HSE06's adds to each of those the change from r²SCAN to HSE06 in the 80-site cell, where both relaxed the forms and the bands. HSE06 had no search of its own. The number of unpaired electrons was held, and a path on which it changes could be lower. There is no zero-point, thermal, spin–orbit or added dispersion term.", "known_errors": "Against measured barriers of interstitials, r²SCAN missed 13 in covalent semiconductors, mostly silicon, by 0.11 eV on average (at worst 0.75 too low); 5 of H, Li and He in TiO₂, SnO₂ and In₂O₃ by 0.42 eV on average (at worst 1.15 too low); and 10 loosely measured ones, most in nitrides, by 0.43 eV on average (at worst 1.15 too low). HSE06 did about as well. None was of a halogen or in HfO₂, ZrO₂ or Al₂O₃, and a measured barrier can include trapping or be along a harder direction. The search can miss a lower form or path. A second one, with other random starts and twice the effort, moved 3 of 97 barriers by over 0.1 eV. VASP, on the same structures, came within 0.02 eV of 18 r²SCAN barriers of closed-shell defects in hosts with a gap, on average, and 0.11 at worst.", "migration_barrier_eV": {"r2SCAN": 0.48, "HSE06": 0.52}, "r2SCAN_barrier_is_for_travel": "along [0 0 1]", "directions": {"about": "These are r²SCAN's as relaxed, and those by extent count from form A. Directions and planes are in the conventional cell, and stand for their equivalents, which together may span more dimensions than one path does. All but the lowest had a lighter search, and so are upper bounds.", "r2SCAN_barriers_by_extent_of_travel_eV": {"along [0 0 1]": 0.48, "within the (1 0 0) plane": 2.27}}, "path": {"about": "Structures and energies here are r²SCAN's as relaxed, before the final single points, and energies count from form A. A letter stands for all of a form's copies by symmetry, and a hop may be taken either way. Up to five of the lowest forms are listed, with those on the path. Other atoms than those named may lie well off their sites.", "forms": {"A": {"r2SCAN_energy_eV": 0.0, "is": "Fe between the sites. Nearest to the guest are 2 N at 2.11 Å, 1 O at 2.13 Å and 2 Si at 2.50 Å."}, "B": {"r2SCAN_energy_eV": 0.12, "is": "Fe between the sites. Nearest to the guest are 2 N at 2.03 Å and 2 Si at 2.37 Å."}, "C": {"r2SCAN_energy_eV": 0.27, "is": "Fe between the sites. Nearest to the guest are 2 O at 1.95 to 2.10 Å."}, "D": {"r2SCAN_energy_eV": 0.34, "is": "Fe between the sites. Nearest to the guest are 1 N at 2.07 Å, 1 O at 2.08 Å, 1 N at 2.30 Å and 3 Si at 2.33 to 2.58 Å."}, "E": {"r2SCAN_energy_eV": 0.4, "is": "Fe between the sites. Nearest to the guest are 1 O at 2.05 Å, 1 O at 2.28 Å, 2 Si at 2.40 to 2.41 Å and 2 N at 2.43 to 2.44 Å."}}, "hops": [{"hop": 1, "between": ["A", "B"], "largest_moves": "Fe by 0.8 Å and O by 0.8 Å", "r2SCAN_energies_along_it_eV": [0.0, 0.16, 0.4, 0.31, 0.12]}, {"hop": 2, "between": ["B", "E"], "largest_moves": "Fe by 1.5 Å", "r2SCAN_energies_along_it_eV": [0.12, 0.37, 0.34, 0.43, 0.4]}, {"hop": 3, "between": ["E", "C"], "largest_moves": "Fe by 0.7 Å", "r2SCAN_energies_along_it_eV": [0.4, 0.41, 0.38, 0.31, 0.27]}, {"hop": 4, "between": ["B", "C"], "largest_moves": "Fe by 1.7 Å", "r2SCAN_energies_along_it_eV": [0.12, 0.29, 0.36, 0.48, 0.44, 0.27], "is_the_highest": true, "its_moments_or_occupations_change_on_the_way": true}], "a_sequence_of_hops_that_repeats": [1, 2, 3, 4, 1], "at_the_highest_saddle": "Nearest to the guest are 1 N at 2.13 Å, 1 O at 2.17 Å, 1 N at 2.35 Å, 2 Si at 2.37 to 2.39 Å and 1 O at 2.46 Å."}, "r2SCAN_as_relaxed_by_sites_in_the_supercell_eV": {"80": 0.49, "240": 0.48, "80, for the larger cell's form and saddle": 0.48}, "structures": {"about": "The cells are the host's r²SCAN ones. The atoms are those within 4.5 Å of the guest, in Å from it, as r²SCAN relaxed them. The saddle needn't lie beside the lowest form.", "space_group": "Cmc2_1 (36)", "conventional_cell_ang": [[8.884, 0.0, 0.0], [0.0, 5.501, 0.0], [0.0, 0.0, 4.856]], "supercell_ang": [[8.884, 11.003, 0.0], [8.884, -11.003, 0.0], [8.884, 0.0, -14.568]], "lowest_form": ["Fe 0.00 0.00 0.00", "N 1.86 0.52 -0.87", "N -1.86 0.52 -0.86", "O 0.00 -0.01 2.13", "Si 1.39 2.08 -0.06", "Si -1.39 2.08 -0.06", "O 0.00 0.03 -2.85", "Si 1.58 0.42 2.33", "Si -1.58 0.42 2.33", "O 0.00 2.93 -0.37", "Si 2.88 -0.69 -0.11", "Si -2.88 -0.69 -0.11", "Si 1.57 0.39 -2.57", "Si -1.57 0.39 -2.57", "N 2.49 -0.83 1.56", "N -2.49 -0.83 1.56", "O 0.00 -3.07 -0.35", "N 1.91 1.94 1.60", "N -1.91 1.94 1.60", "N 2.51 -2.21 -0.86", "N -2.51 -2.21 -0.86", "Si 1.57 -3.44 -0.10", "Si -1.58 -3.44 -0.10", "N 2.52 3.23 -0.82", "N -2.52 3.23 -0.82", "N 2.52 -0.85 -3.29", "N -2.52 -0.85 -3.29", "N 1.94 1.91 -3.29", "N -1.94 1.91 -3.29", "N 1.94 -3.59 1.57", "N -1.94 -3.59 1.57", "Si 2.87 -2.35 2.33", "Si -2.87 -2.35 2.33", "O 4.44 -0.34 -0.37", "O -4.44 -0.34 -0.37", "N 1.95 0.55 4.01", "N -1.95 0.55 4.01"], "highest_saddle": ["Fe 0.00 0.00 0.00", "N 1.36 -1.63 -0.06", "O -0.59 2.05 0.39", "N 1.99 1.26 -0.09", "Si 2.25 -0.31 0.67", "Si 0.97 -1.32 -1.74", "O -0.63 -1.08 -2.11", "Si 1.00 2.45 0.67", "N -2.50 -1.54 -0.10", "N 1.93 -0.18 2.37", "O -0.59 -1.07 2.86", "Si -2.19 -1.41 -1.79", "Si 2.30 1.35 -1.78", "N 1.97 -0.17 -2.54", "Si -2.18 2.44 0.66", "N -3.11 1.20 -0.09", "Si 0.97 -3.12 0.69", "O -0.60 -3.44 0.43", "Si -3.46 -0.31 0.66", "Si 0.98 -1.42 3.10", "N 1.34 2.58 2.34", "Si -2.17 -3.07 0.66", "N 1.34 2.59 -2.52", "N -3.10 -0.17 2.33", "O 3.83 -0.64 0.41", "N 1.32 -2.95 2.37", "N -3.14 -0.17 -2.52", "Si -2.17 -1.41 3.09", "N 1.33 -2.88 -2.50", "Si 2.28 1.34 3.10", "Si -3.48 1.35 -1.77", "N 1.31 3.97 -0.09", "N -2.53 2.58 2.33", "N -2.54 2.58 -2.52"]}, "warnings_in_any_run_including_those_set_aside": {"cutoff_below_recommended": "The cutoff of 420 eV is below the recommended 500 eV.", "changed_orbitals": "An atom's p, d or f electrons moved to other orbitals or atoms between two SCF runs.", "changed_spin": "The magnetic moment of an atom or the cell changed by 0.3 Bohr magnetons between two SCF runs.", "neb_electronic_states": "The barrier may be based on energies from two different electronic states.", "lost_moment": "An atom or the cell lost its initial magnetic moment.", "neb_end_point": "The first end point has a residual force of 0.115 eV/Å, so the barrier from this end point is underestimated.", "barrier_in_doubt": "The path is highest at an end point, so it has no barrier, to the accuracy of force_tolerance."}, "run_times": ["a first look at one charge, with several r²SCAN relaxations side by side, in our DFT code (81 atoms): 613 s on 16 vCPUs (AMD EPYC).", "a stretch of the search, which is many r²SCAN relaxations and elastic bands, in our DFT code, 8 runs (81 to 241 atoms): 3,005 to 8,252 s each on 16 vCPUs (AMD EPYC).", "r²SCAN single point, in our DFT code, 4 runs (81 atoms): 9 to 24 s each on 16 vCPUs (AMD EPYC).", "r²SCAN single point, at the higher cutoff and on the finer mesh, in our DFT code, 6 runs (241 atoms): 82 to 180 s each on 16 vCPUs (AMD EPYC).", "relaxations in r²SCAN and then in HSE06, in our DFT code, 2 runs (81 atoms): 184 to 253 s each on 16 vCPUs (AMD EPYC, Intel Xeon).", "elastic bands in r²SCAN and then in HSE06, with their ends' relaxations, in our DFT code, 4 runs (81 atoms): 1,267 to 2,099 s each on 16 vCPUs (AMD EPYC).", "HSE06 single point, in our DFT code (81 atoms): 88 s on 16 vCPUs (AMD EPYC)."]}